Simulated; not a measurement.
{"formula": "Y4MgAl3", "space_group": "P4/mmm", "property": "plasma frequency and Fermi velocity", "method": {"name": "r²SCAN", "program": "The DFT code and BoltzTraP2 26.3.1", "known_error": "In our tests on 28 metals, its plasma frequencies missed the measured ones by 13% in the median and were mostly too high, most of all in the magnets Fe and FeSn, at 1.7 and 2.6 times the measured."}, "notes": ["BoltzTraP2 interpolated the bands from 686 irreducible k-points. The sums over the Fermi surface are at 300 K, without spin–orbit coupling. The plasma frequency is Drude's, unscreened. All electrons are taken to have one mean free path λ, which isn't calculated. Correlations that make electrons heavier are left out."], "structure": {"cell": {"a": 5.144, "c": 7.298}, "sites": [["Y", "4i", 0, 0.5, 0.2544], ["Mg", "1a", 0, 0, 0], ["Al", "1b", 0, 0, 0.5], ["Al", "1c", 0.5, 0.5, 0], ["Al", "1d", 0.5, 0.5, 0.5]], "relaxed_in": "r²SCAN", "starting_structure": "a calculated one from the Alexandria database"}, "values": {"plasma_frequency_eV": 3.33, "rms_fermi_velocity_1e5_m_per_s": 4.65, "resistivity_times_mean_free_path_1e-16_ohm_m2": 21.8, "lowest_plasma_frequency_eV": 3.31, "highest_plasma_frequency_eV": 3.34, "resistivity_times_mean_free_path_along_best_axis_1e-16_ohm_m2": 21.2, "resistivity_times_mean_free_path_along_worst_axis_1e-16_ohm_m2": 23.1}, "ground_state": {"method": "r²SCAN", "program": "dft", "energy_above_hull_meV_per_atom": 17, "magnetic_order": "none"}, "notes_on_the_results": {"notes": ["The plasma frequency is 3.34 eV in the ab plane and 3.31 along c, with a root mean square of 3.33. On their own k-mesh, these sums have 0.47 states per eV and atom at the Fermi level.", "The resistivity times λ is 21.2 × 10⁻¹⁶ Ω m² in the ab plane and 23.1 along c, with a harmonic mean of 21.8."]}, "run_times": {"this_property": ["r²SCAN single point with band energies, 2 runs (8 atoms, 256 k-points): 12 s (bands at 50 k-points) and 15 s (bands at 120 k-points) on 4 vCPUs (AMD EPYC).", "r²SCAN single point with band energies, 5 runs (8 atoms, 256 k-points): from 6 s (bands at 275 k-points) to 12 s (bands at 320 k-points) on 16 vCPUs (AMD EPYC), summing to 49 s.", "BoltzTraP2, band interpolation and Boltzmann transport, 4 runs (8 atoms): from 4 s (4 bands, 50 irreducible k-points) to 6 s (5 bands, 686 irreducible k-points) on 4 vCPUs (AMD EPYC), summing to 18 s.", "Together these used 16 vCPU-minutes."]}}